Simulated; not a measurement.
{"formula": "Ce2VCdAs2O2", "space_group": "P-4m2", "property": "Bader charges", "method": {"name": "r²SCAN, with Bader's analysis of the density", "program": "our DFT code", "known_error": "In our tests on over 100 crystals, our DFT code's and VASP's mean charges of an element differed by 0.01 e in the median, and by about 0.3 e at most, in perchlorates, where our DFT code's match a calculation with all the electrons."}, "notes": ["A Bader charge is not an oxidation state: in a salt it's usually smaller, and in an alloy it also counts how the atoms share the space.", "Our own script averages the atoms' charges, and gives any maximum of the density on a bond between two like atoms of a non-metal or metalloid to those atoms.", "Electrons between the atoms, as in an electride, count as an atom's unless the density has a maximum there.", "The remaining notes are on the crystal's structure and ground state.", "r²SCAN leaves the 4f electron of trivalent Ce at the Fermi level, which can make an insulator a metal. A partly filled 4f shell has several states in r²SCAN, and a calculation can end in one that is up to 0.1 eV per atom above the lowest.", "r²SCAN can give a metal moments that are too large, or that the real one lacks, and can choose the wrong order."], "caution": "The crystal's structure or ground state is in some doubt; see the notes after the results.", "values": {"mean_charges_e": {"Ce": 2.01, "V": 0.95, "Cd": 0.24, "As": -1.28, "O": -1.32}, "mean_basin_volumes_Å3": {"Ce": 19.1, "V": 13.7, "Cd": 19.1, "As": 28.5, "O": 13.0}}, "structure": {"cell": {"a": 4.112, "c": 9.098}, "sites": [["Ce", "2g", 0, 0.5, 0.3712], ["V", "1a", 0, 0, 0], ["Cd", "1b", 0.5, 0.5, 0], ["As", "2g", 0, 0.5, 0.8147], ["O", "1c", 0.5, 0.5, 0.5], ["O", "1d", 0, 0, 0.5]], "relaxed_in": "r²SCAN", "starting_structure": "a calculated one from the Open Quantum Materials Database"}, "ground_state": {"method": "r²SCAN", "program": "our DFT code", "energy_above_hull_meV_per_atom": 65, "magnetic_order": "ferromagnetic", "kind_of_order_is_decided_in_this_method": false}, "notes_on_the_results": {"notes": ["The remaining notes are on the crystal's structure and ground state.", "The magnetic order is undecided, since the lowest states are too close to rank with confidence.", "In its magnetic order, a distortion strains the crystal by up to 0.2% and shifts atoms by up to 0.03 Å, which is averaged out in the structure that is given.", "The search for the ground state has two passes, and its times and messages cover both. That descent is used where it ends clearly lower. The competing phases had no such descent, so a magnetic one may have a lower state too, which would raise the crystal against it.", "The filling of the orbitals can lower the symmetry, and so split sites and k-points that would be equivalent. The space group, polarity and names of k-points here are those of the structure with any slight distortion averaged out. To within 0.01 Å, the relaxed atoms themselves have the space group C2."]}, "run_times": {"this_property": ["Our DFT code, r²SCAN single point with Bader charges (8 atoms, 576 k-points, spin-polarised): 20 min on 4 vCPUs (Intel Xeon)."]}}